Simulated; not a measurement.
{"formula": "Cd3(BO3)2", "space_group": "Pnnm", "property": "orbital make-up of the electronic states", "method": {"name": "r²SCAN, with Löwdin's projections of the states", "program": "our DFT code", "known_error": "In our tests on 61 crystals, our DFT code and VASP agreed within 0.05 eV on a centre and 1 point on a share nine times in ten, but another choice of orbitals often changes a share by 10 to 60% of itself, and typically moves a centre by 0.1 eV, or by 0.3 for an early metal's d and 0.7 for a metal's p."}, "notes": ["Our DFT code projects the states on free atoms' orbitals, made orthogonal by Löwdin's method, and our own script averages over energy, so counts and shares are approximate.", "A shell's centre is the mean energy of the middle 80% of its filled states, over all its element's atoms, and its marks are the means around their 10% and 90% points. Its count includes its share of the bonds, so a formally empty shell has one too.", "What a shell has below the lowest energy that is counted, as in the 2s bands of N, O and F, is left out, so its count can be short.", "In our tests against measurement (in arXiv:1505.05245 and arXiv:2007.11150), r²SCAN put the d states of Zn and Cd 1.6 to 3.2 eV too high.", "Energies are from the valence-band top, and states are counted down to −12 eV, or −17 for Cd 4d. A shell may have gaps between its marks, so its centre is a mean and needn't be a level. Weight in a distant band can pull a mark far out, and the centre too.", "The shares of the highest filled and the lowest empty state are means over any states that are degenerate with them. Those within 0.3 eV can differ, since a flatter band nearby can outweigh that state.", "The remaining notes are on the crystal's structure and ground state.", "The gap of an oxide of Zn, Cd, In or tetravalent Sn in r²SCAN is often half the real one."], "caution": "Some of these results are doubtful; see the notes after them.", "structure": {"cell": {"a": 4.789, "b": 5.994, "c": 9.033}, "sites": [["Cd", "2a", 0, 0, 0], ["Cd", "4f", 0, 0.5, 0.1886], ["B", "4g", 0.4655, 0.2594, 0], ["O", "4g", 0.2576, 0.6803, 0], ["O", "8h", 0.1793, 0.7179, 0.3692]], "relaxed_in": "r²SCAN", "starting_structure": "a measured one from the Crystallography Open Database"}, "values": {"filled_shells": {"Cd 4d": {"electrons_per_atom": 9.9, "centre_eV": -6.72, "lower_mark_eV": -7.5, "upper_mark_eV": -4.8}, "B 2p": {"electrons_per_atom": 1.0, "centre_eV": -4.89, "lower_mark_eV": -7.3, "upper_mark_eV": -2.8}, "O 2p": {"electrons_per_atom": 5.1, "centre_eV": -3.25, "lower_mark_eV": -6.8, "upper_mark_eV": -0.8}}, "shares_within_0.3_eV_of_the_valence_band_top_percent": {"O 2p": 90, "Cd 4d": 8, "the rest": 1}, "shares_within_0.3_eV_of_the_conduction_band_bottom_percent": {"O 2p": 7, "the rest": 93}, "shares_of_the_highest_filled_state_percent": {"O 2p": 90, "Cd 4d": 10, "the rest": 1}, "shares_of_the_lowest_empty_state_percent": {"O 2p": 4, "the rest": 96}}, "ground_state": {"method": "r²SCAN", "program": "our DFT code", "energy_above_hull_meV_per_atom": 0, "magnetic_order": "none"}, "notes_on_the_results": {"notes": ["The rest of the states lies in shells that aren't named, such as most elements' outer s, or in no orbital, as between the atoms. At the conduction-band bottom it is so large that the named shells are a poor description. Most metals' empty p shells aren't projected on, so their neighbours' counts and shares take in part of that weight."]}, "run_times": {"this_property": ["Our DFT code, r²SCAN single point with density of states (22 atoms, 90 k-points, 720-point k-mesh for the density of states): 35 s on 16 vCPUs (AMD EPYC)."]}}